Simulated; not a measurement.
{"formula": "HfSnMoO6", "space_group": "P4_2nm", "property": "lattice thermal conductivity", "of": {"temperature_K": 300}, "method": {"name": "harmonic phonons by finite displacements in r²SCAN", "program": "Our DFT code for the forces and phonopy 4.13 for the interpolation, with our own scripts for the force constants and sums", "known_error": "In our tests of r²SCAN, 11 of 136 crystals with a measured structure had an imaginary mode, and in 7 crystals whose lowest mode was at 20i to 73i cm⁻¹, VASP's lay within 9 cm⁻¹ of it."}, "notes": ["The values leave out spin–orbit coupling.", "The remaining notes are on the crystal's structure and ground state.", "r²SCAN can choose the wrong magnetic order, or give one to a crystal that really has none."], "caution": "Some of these results are doubtful; see the notes after them.", "values": {"conductivity_W_per_m_K": null}, "structure": {"cell": {"a": 4.765, "c": 9.585}, "sites": [["Hf", "2a", 0, 0, 0], ["Sn", "2a", 0, 0, 0.3367], ["Mo", "2a", 0, 0, 0.6702], ["O", "4c", 0.1929, 0.1929, 0.5058], ["O", "4c", 0.1963, 0.1963, 0.8353], ["O", "4c", 0.2019, 0.2019, 0.1706]], "relaxed_in": "r²SCAN", "starting_structure": "a calculated one from the Alexandria database"}, "ground_state": {"method": "r²SCAN", "program": "our DFT code", "energy_above_hull_meV_per_atom": 97, "magnetic_order": "antiferromagnetic"}, "notes_on_the_results": {"notes": ["No conductivity was calculated, since the Boltzmann equation needs every phonon to be real.", "There are imaginary modes at 6 of the 6 wavevectors that were calculated. The lowest calculated mode is 430i cm⁻¹ at Z. It has 94% of its kinetic energy on O. O moves furthest. So the crystal, as calculated, would distort at 0 K.", "In a magnet with a gap, an imaginary mode of over half the spectrum's highest frequency may mean that the electrons' calculated state is itself unstable, or nearly so, to another order of charges or orbitals. Its size may then be far off, and it needn't show that the real crystal distorts.", "The remaining notes are on the crystal's structure and ground state.", "Without a U, the gap in r²SCAN of a compound with moments on an open d shell can be several times too narrow."]}, "run_times": {"this_property": ["Our DFT code, r²SCAN single point, 74 runs (spin-polarised): from 25 s (36 atoms, 144 k-points) to 9.2 min (72 atoms, 72 k-points) on 16 vCPUs (AMD EPYC), summing to 3.9 h.", "Our DFT code, PBEsol+U single point, 2 runs (36 atoms, 32 k-points, spin-polarised): 31 to 42 s each on 4 vCPUs (AMD EPYC).", "Our DFT code, PBEsol+U single point (36 atoms, 100 k-points, spin-polarised): 19 s on 16 vCPUs (AMD EPYC).", "Our DFT code, PBEsol+U search for the lowest filling of the orbitals (36 atoms, 9 k-points, spin-polarised, light settings): 2.8 min on 4 vCPUs (AMD EPYC).", "Our DFT code, PBEsol+U relaxation (36 atoms, 32 k-points, spin-polarised, 5 steps): 19 s on 16 vCPUs (AMD EPYC).", "Our DFT code, PBEsol+U single point with band energies, 2 runs (36 atoms, 100 k-points, spin-polarised): 40 s (bands at 21 k-points) and 85 s (bands at 41 k-points) on 16 vCPUs (AMD EPYC).", "Our DFT code, PBEsol+U DFPT permittivity and Born charges with their ground state (36 atoms, 32 k-points, 64-point k-mesh for the field's response in a reduced basis, spin-polarised): 15 min on 16 vCPUs (Intel Xeon).", "phonopy, phonon spectrum and thermal properties from given force constants (18 atoms): 4 s on 4 vCPUs (AMD EPYC).", "phonopy, phonon density of states from given force constants (18 atoms): 3 s on 4 vCPUs (AMD EPYC).", "Together these used 68 vCPU-hours."]}}